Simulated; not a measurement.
{"subject": "Segregation of Cl in place of Si to the coincidence interface of B20 CoSi(001) with Ti(0001)", "series": ["Guests in place of Si at the coincidence interface of B20 CoSi(001) with Ti(0001), in which the guest changes", "Cl in place of Si at the interfaces of CoSi (B20), in which the other material or the faces that meet changes"], "method": "Plane-wave PAW r²SCAN, at a cutoff of 510 eV, with no spin–orbit coupling, zero-point energy or entropy. The periodic cell has 204 sites and one guest for every 1.15 nm² of the interface, 8.8 Å from its images. Its size is fixed, and its second interface, whose atoms are held, is 13.6 Å away across the CoSi. The learned potential PET-MAD proposed forms at the interface from 77 starts. r²SCAN relaxed 8 of those forms, mostly the likeliest to be lowest. The perfect crystal, in a cell of 128 sites, was searched likewise. Throughout, the perfect crystal included, the guest replaces one Si atom. It may prefer another sort of site, which isn't compared here. A guest beside a vacancy wasn't tried, and a large one may lie lower there. Nor was it tried on the sites of the Ti or inside that, where it may lie lower. Relaxations ran to 0.015 eV/Å, looser than the program's default, on 3 k-points with a Gaussian smearing of 0.25 eV. Each energy is a single point on 22 k-points, at a smearing of 0.15 eV, with a search for lower electronic states, extrapolated to no smearing. In those the program solves a few k-points and interpolates to the rest, which isn't its default, and the search's trials take a coarser mesh. The other cells' meshes are about as dense. The other methods are such single points on r²SCAN's lowest structures, scaled to their own volume of CoSi: PBEsol (390 eV, lengths × 1.0007) and RPBE (390 eV, lengths × 1.0174). Neighbours are an element's atoms up to 1.25 times as far as its nearest. A Bader charge is left out where the program warned that the basins are ill-defined. A segregation energy is a form's energy less that of the guest's lowest form in the perfect crystal, so a negative one means that the interface binds it. Whether the guest would dissolve or precipitate isn't tested.", "known_errors": "In our tests on 6 cases at interfaces, twice the area moved the lowest segregation energy by 0.04 eV on average (8% of the mean size, and at most 0.11 eV), and the change in the work of separation by 0.07 eV on average (8% of the mean size, and at most 0.18 eV). Harder searches on other potentials found a form over 0.05 eV lower, in the bulk or at the interface, in none of 20 random cases, and on the faces in 4 of 20. None of those tests had a compound wire or SiO2. ", "lab_check": "Too few measurements could be compared to pass or fail our segregation energies at interfaces. Against the only one, a loosely measured enthalpy at Al's interface with Al₂O₃, r²SCAN bound the guest too weakly, by 57% of the measured size.", "clean_interface": {"method": "r²SCAN", "surface_cells_of_wire_and_partner": [6, 15], "angle_between_their_shortest_lattice_vectors_deg": 0.0, "wire_strain_percent": 0, "partner_principal_strains_percent": [3.4, -0.5], "wire_thickness_A": 13.6, "partner_thickness_A": 8.8, "wire_atoms_in_a_full_layer": 24, "wire_atoms_added_at_the_interface": 0, "wires_outer_layers": [{"atoms": 24, "spacing_from_the_partners_first_layer_A": 2.34}], "pairs_across_the_interface": {"Co-Ti": {"shortest_A": 2.24, "within_3.43_A": {"pairs_per_nm2": 28.6, "mean_A": 2.86}}, "Si-Ti": {"shortest_A": 2.48, "within_3.25_A": {"pairs_per_nm2": 24.3, "mean_A": 2.77}}}, "work_of_separation_J_m2": 3.89, "work_of_parting_one_layer_within_the_wire_J_m2": 3.43, "partner": "Every layer of it has distorted, by 0.4 to 0.59 Å.", "doubts": ["Some of these results are doubtful; see the notes after them."], "found_by": "learned potentials' searches over translations and the number of the wire's formula units, with the lowest forms relaxed in r²SCAN. The orientation and termination were chosen, and the interface was kept sharp.", "notes_on_the_results": {"doubts": ["It has an electronic state 0.20 eV a cell below the one in which it was relaxed."]}}, "doubts": ["Some of these results are doubtful; see the notes after them."], "in_the_perfect_crystal": [{"form": "in place of Si", "r²SCAN": {"site_without_the_guest": {"neighbours": "7 Co at a mean 2.35 Å and 6 Si at a mean 2.71 Å", "Voronoi_volume_A3": 10.6}, "guest_to_neighbours_A": {"Co": [2.16, 2.16, 2.16, 2.56, 2.56, 2.56, 2.68], "Si": [2.73, 2.73, 2.73, 2.9, 2.9, 2.9]}, "guest_Voronoi_volume_A3": 11.2, "largest_move_of_the_host_A": 0.11, "guest_Bader_charge_e": -0.56, "guest_Hirshfeld_moment_muB": 0.0}, "PBEsol": {"guest_Hirshfeld_moment_muB": 0.0}, "RPBE": {"guest_Hirshfeld_moment_muB": 0.0}}], "at_the_interface": [{"form": "off its site, 0.5 Å from the plane, towards the Ti, with one Si site left empty 1.8 Å away", "such_places_per_nm2": 0.87, "r²SCAN": {"site_without_the_guest": {"neighbours": "5 Co at a mean 2.32 Å, 2 Ti at a mean 2.57 Å and 3 Si at a mean 2.64 Å", "Voronoi_volume_A3": 11.8}, "guest_off_that_site_A": 1.84, "guest_to_neighbours_A": {"Co": [2.19], "Ti": [2.32, 2.33, 2.4, 2.52, 2.74], "Si": [2.92, 3.57]}, "guest_Voronoi_volume_A3": 14.3, "largest_move_of_the_host_A": 0.48, "guest_Hirshfeld_moment_muB": 0.0, "segregation_energy_eV": -3.96}, "PBEsol": {"guest_Hirshfeld_moment_muB": 0.0}, "RPBE": {"guest_Hirshfeld_moment_muB": 0.0}}, {"form": "off its site, 0.2 Å from the plane, towards the Ti, with one Si site left empty 2.2 Å away", "such_places_per_nm2": 0.87, "r²SCAN": {"site_without_the_guest": {"neighbours": "6 Co at a mean 2.38 Å, 5 Si at a mean 2.71 Å and 2 Ti at a mean 3.12 Å", "Voronoi_volume_A3": 12.1}, "guest_off_that_site_A": 2.19, "guest_to_neighbours_A": {"Co": [2.2, 2.53], "Ti": [2.22, 2.3, 2.52, 2.71], "Si": [2.8, 3.19]}, "guest_Voronoi_volume_A3": 14.3, "largest_move_of_the_host_A": 0.79, "guest_Hirshfeld_moment_muB": 0.03, "segregation_energy_eV": -3.02}}, {"form": "off its site, 0.5 Å from the plane, towards the Ti, with one Si site (the roomiest) left empty 1.6 Å away", "such_places_per_nm2": 0.87, "r²SCAN": {"site_without_the_guest": {"neighbours": "5 Co at a mean 2.39 Å, 4 Ti at a mean 2.84 Å and 3 Si at a mean 2.70 Å", "Voronoi_volume_A3": 12.4}, "guest_off_that_site_A": 1.62, "guest_to_neighbours_A": {"Co": [2.13], "Ti": [2.29, 2.32, 2.48, 2.64]}, "guest_Voronoi_volume_A3": 15.6, "largest_move_of_the_host_A": 0.86, "guest_Bader_charge_e": -0.94, "guest_Hirshfeld_moment_muB": 0.01, "segregation_energy_eV": -2.95}}, {"form": "in place of Si, 0.4 Å from the plane", "such_places_per_nm2": 0.87, "r²SCAN": {"site_without_the_guest": {"neighbours": "5 Co at a mean 2.38 Å, 3 Ti at a mean 2.66 Å and 3 Si at a mean 2.70 Å", "Voronoi_volume_A3": 12.0}, "guest_off_that_site_A": 0.8, "guest_to_neighbours_A": {"Co": [2.16, 2.2], "Ti": [2.3, 2.32, 2.43]}, "guest_Voronoi_volume_A3": 12.8, "largest_move_of_the_host_A": 0.3, "guest_Hirshfeld_moment_muB": 0.0, "segregation_energy_eV": -2.73}}, {"form": "in place of Si, 0.3 Å from the plane", "such_places_per_nm2": 0.87, "r²SCAN": {"site_without_the_guest": {"neighbours": "5 Co at a mean 2.36 Å, 3 Ti at a mean 2.65 Å and 3 Si at a mean 2.66 Å", "Voronoi_volume_A3": 11.7}, "guest_off_that_site_A": 0.87, "guest_to_neighbours_A": {"Co": [2.16, 2.19], "Ti": [2.3, 2.33, 2.34]}, "guest_Voronoi_volume_A3": 12.8, "largest_move_of_the_host_A": 0.33, "guest_Hirshfeld_moment_muB": 0.0, "segregation_energy_eV": -2.7}}, {"form": "in place of Si, on the plane", "such_places_per_nm2": 0.87, "r²SCAN": {"site_without_the_guest": {"neighbours": "5 Co at a mean 2.39 Å, 4 Ti at a mean 2.81 Å and 3 Si at a mean 2.71 Å", "Voronoi_volume_A3": 12.2}, "guest_off_that_site_A": 1.03, "guest_to_neighbours_A": {"Co": [2.18, 2.32], "Ti": [2.29, 2.38, 2.41]}, "guest_Voronoi_volume_A3": 13.8, "largest_move_of_the_host_A": 0.43, "guest_Bader_charge_e": -0.95, "guest_Hirshfeld_moment_muB": 0.02, "segregation_energy_eV": -2.59}}, {"form": "in place of Si, 3.2 Å from the plane (the tightest site)", "such_places_per_nm2": 0.87, "r²SCAN": {"site_without_the_guest": {"neighbours": "7 Co at a mean 2.33 Å and 6 Si at a mean 2.74 Å", "Voronoi_volume_A3": 10.5}, "guest_to_neighbours_A": {"Co": [2.19, 2.2, 2.25, 2.37, 2.45, 2.52, 2.7], "Si": [2.73, 2.76, 2.8, 2.87, 2.88, 3.0]}, "guest_Voronoi_volume_A3": 11.2, "largest_move_of_the_host_A": 0.27, "guest_Bader_charge_e": -0.59, "guest_Hirshfeld_moment_muB": 0.03, "segregation_energy_eV": -0.26}}], "lowest_form": {"segregation_energy_eV": {"r²SCAN": -3.96, "PBEsol": -3.41, "RPBE": -3.25}, "agreement": "The methods agree on the sign. In r²SCAN, PBEsol and RPBE the interface binds the guest. They span 0.71 eV, or 18% of the largest."}, "cohesion": {"method": "The cell is parted between its two materials by 13 Å of vacuum, with a dipole correction, and relaxed. The change in the work of separation is the guest's energy on the faces less that in its lowest form at the interface (Rice and Wang's measure), so a positive one strengthens it and a negative one embrittles it. This is ideal brittle parting, with no plasticity, and it matters only as far as the guest gathers there. r²SCAN relaxed 2 of the potential's forms on the faces. The two materials stay joined at the cell's second interface.", "lab_check": "This sort missed its lab check, of the sign of a guest's effect on adhesion. With the guest in the lowest form that counted on either face, r²SCAN (in some cases r²SCAN+rVV10) had the right sign in 12 of 13 cases where it lowers a measured adhesion, and in 6 of 11 where it raises one (3 of 11 before we found values on oxides' faces unsound, and stopped counting them). With the guest kept on the wire's face those were 9 of 13 and 9 of 11. Most of the measurements are loose, and a bare face can be far more reactive than a real one.", "doubts": ["Some of these results are doubtful; see the notes after them."], "with_the_guest_on_the_face_of_the_wire": {"form": "in place of Si, 1.1 Å beyond the outermost plane of the face of CoSi", "r²SCAN": {"site_without_the_guest": {"neighbours": "5 Co at a mean 2.35 Å and 3 Si at a mean 2.65 Å"}, "guest_off_that_site_A": 1.48, "guest_to_neighbours_A": {"Co": [2.29, 2.38, 2.51]}, "largest_move_of_the_host_A": 0.09, "guest_Bader_charge_e": -0.57, "guest_Hirshfeld_moment_muB": 0.02, "change_in_work_function_eV": 0.07, "segregation_energy_eV": -5.33}, "PBEsol": {"guest_Hirshfeld_moment_muB": 0.01}, "RPBE": {"guest_Hirshfeld_moment_muB": 0.01}, "change_in_work_of_separation_eV_per_guest": {"r²SCAN": -1.37, "PBEsol": -1.02, "RPBE": -1.47}, "at_this_coverage": {"r²SCAN": {"J_m2": -0.19, "percent_of_the_clean_work": -4.9}}, "agreement": "The methods agree on the sign. In r²SCAN, PBEsol and RPBE it lowers the work of this parting, which isn't the easiest. They span 0.45 eV, or 31% of the largest."}, "with_the_guest_on_the_face_of_the_other_material": {"form": "1.7 Å beyond the outermost plane of the face of Ti, with one Si site left empty on the other face", "r²SCAN": {"site_without_the_guest": {"neighbours": "5 Co at a mean 2.35 Å and 3 Si at a mean 2.65 Å"}, "guest_to_neighbours_A": {"Ti": [2.49, 2.5, 2.56]}, "largest_move_of_the_host_A": 0.12, "guest_Hirshfeld_moment_muB": 0.09, "change_in_work_function_eV": 0.0, "segregation_energy_eV": -6.43}, "PBEsol": {"guest_Hirshfeld_moment_muB": 0.06}, "RPBE": {"guest_Hirshfeld_moment_muB": 0.07}, "change_in_work_of_separation_eV_per_guest": {"r²SCAN": -2.47, "PBEsol": -1.88, "RPBE": -2.54}, "at_this_coverage": {"r²SCAN": {"J_m2": -0.34, "percent_of_the_clean_work": -8.8}}, "agreement": "The methods agree on the sign. In r²SCAN, PBEsol and RPBE it lowers the work of separation of the interface. They span 0.66 eV, or 26% of the largest."}, "notes_on_the_results": {"doubts": ["In r²SCAN, PBEsol and RPBE, on the faces, the cell without the guest is magnetic, and the guest can change its moments.", "The clean CoSi parts more easily within itself, so this isn't where the joint would break, and its own atoms may also gain by staying on the other face."]}}, "structure": {"about": "The lowest form at the interface, relaxed in r²SCAN, in Å, from the guest outwards. The interface is normal to z.", "cell": [[8.764, 0.0, 0.0], [-4.382, 13.147, 0.0], [-0.557, 0.852, 22.426]], "atoms": "Cl 0.00 0.00 0.00; Co 1.12 1.12 -1.50; Ti -1.52 -1.75 0.05; Ti 0.64 2.02 0.97; Ti 2.05 -1.24 -0.01; Ti 0.42 -0.49 2.43; Ti -2.27 1.51 0.35; Si -1.23 1.18 -2.37; Co -2.18 -1.03 -2.44; Co 2.27 -1.00 -2.50; Si 0.18 3.26 -1.45; Co 1.10 -3.22 -1.40; Ti -2.18 -0.03 2.97; Co 0.09 -0.06 -3.70; Ti 3.42 1.43 0.19; Ti 0.53 -3.70 0.78; Co -3.40 1.06 -1.55; Si -1.17 -3.08 -2.14; Ti -1.24 -2.72 2.64; Ti -1.29 2.65 2.70; Ti 3.09 -0.03 2.59; Ti -3.86 -0.96 0.89; Si 3.17 1.20 -2.40; Si 0.96 2.05 -3.69; Si 0.89 -2.28 -3.62; Ti 2.20 -2.62 2.83; Ti -1.10 4.32 0.45; Co -2.06 3.33 -2.25; Ti 2.22 3.97 0.22; Ti 2.28 2.63 3.08; Co 2.29 3.33 -2.37; Si 4.36 -0.97 -1.54; Ti -2.28 -4.28 0.29; Ti 0.35 1.37 4.72; Si -2.05 -0.12 -4.53; Si 3.15 -3.09 -2.30; Ti 3.35 -3.74 0.29; Ti -3.91 2.08 2.58; Si 2.32 -0.12 -4.57; Ti -0.56 -1.26 4.98; Co -1.18 2.14 -4.57; Co -1.18 -2.26 -4.54; Si -3.40 2.07 -3.69; Ti 0.53 4.71 2.68; Ti 2.12 -0.72 5.00; Si 0.12 -5.32 -1.41; Si -3.44 -2.31 -3.71; Si -4.27 3.29 -1.41; Co 0.10 4.31 -3.56; Co 0.09 -4.45 -3.57; Co -4.31 -0.09 -3.74; Ti -3.78 4.28 0.91; Co 1.02 5.60 -1.36; Ti -2.34 1.88 5.11; Si 0.14 -0.94 -5.90; Co 3.22 2.13 -4.57; Co 3.21 -2.26 -4.59; Co 1.01 1.22 -5.85; Si -1.19 5.60 -2.05; Ti 0.39 -3.86 4.75; Co -2.09 -5.38 -2.26; Ti -4.01 -1.20 4.67; Co 2.29 -5.39 -2.30; Co 5.34 -3.07 -1.45; Ti 0.44 -5.77 2.60; Ti 4.92 -3.16 2.57; Ti -2.18 5.29 3.02; Si -2.04 4.28 -4.40; Ti 3.80 1.43 5.06; Ti -2.20 -5.34 3.02; Ti -0.58 4.04 5.10; Ti -2.33 -3.38 5.14; Co -3.38 5.49 -1.37; Si 2.34 4.28 -4.45; Ti 2.00 -6.29 0.27; Si -2.04 -4.49 -4.43; Co 1.01 -3.18 -5.80; Ti 3.17 -5.29 2.64; Si 2.33 -4.49 -4.45; Si 0.15 3.47 -5.84; Co -3.37 1.21 -5.85; Si -1.22 1.26 -6.70; Co -4.27 4.28 -3.58; Si 4.50 -5.32 -1.43; Co -2.09 -0.99 -6.77; Ti -2.29 -0.29 6.82; Co 2.28 -1.00 -6.78; Ti 2.05 4.55 5.22; Ti 0.59 -0.19 7.25; Co 4.49 -4.46 -3.60; Ti 3.79 -3.77 4.99; Ti -4.06 4.02 4.77; Si -1.23 -3.13 -6.69; Si 3.16 1.25 -6.70; Si 4.53 -0.95 -5.93; Ti 2.03 -2.67 6.82; Ti 2.01 2.36 6.97; Ti -0.79 2.39 7.32; Co -2.09 3.41 -6.70; Co 2.29 3.41 -6.71; Si 0.14 -5.31 -5.83; Si -4.22 3.46 -5.84; Ti -0.71 -2.82 7.45; Si 3.14 -3.13 -6.70; Co 0.10 -0.07 -8.04; Co -1.16 -6.64 -4.48; Co 1.02 5.60 -5.77; Ti 2.12 -5.95 5.09; Si -3.41 6.44 -3.60; Ti -5.61 5.19 2.74; Ti 4.91 -6.46 0.84; Si -5.60 5.56 -2.16; Ti 0.35 6.67 4.86; Ti 3.75 0.13 7.48; Si 0.97 2.08 -8.06; Si 0.96 -2.31 -8.10; Ti -5.52 6.45 0.37; Co 5.40 -3.19 -5.83; Co 3.22 -6.63 -4.48; Co -3.36 5.60 -5.76; Ti -2.41 5.06 6.75; Ti -3.83 2.68 7.44; Si -1.22 5.65 -6.63; Co -2.09 -5.36 -6.71; Co 2.29 -5.35 -6.71; Si -3.40 2.08 -8.04; Ti 4.83 -2.41 7.28; Co 0.11 4.33 -7.97; Si -3.41 -2.31 -8.10; Si 4.53 -5.32 -5.84; Si -2.03 -0.12 -8.91; Co 0.10 -4.44 -8.00; Ti 0.62 -5.38 7.44; Co 4.48 -0.07 -8.04; Ti -2.35 -5.53 6.98; Si 2.34 -0.13 -8.91; Co -1.17 2.13 -8.91; Ti 0.13 5.36 7.53; Si 5.35 -6.70 -3.60; Co -1.73 -1.33 9.06; Co -1.17 -2.25 -8.97; Si 1.80 0.90 9.17; Si -2.63 0.90 9.08; Co 2.65 -1.44 9.05; Ti 3.72 -4.97 7.41; Co 3.21 2.12 -8.90; Ti -4.92 6.69 5.09; Co 3.22 -2.26 -8.97; Si 0.44 -1.44 9.76; Co -1.76 3.17 9.21; Co -0.44 0.86 9.93; Si 1.74 -3.67 9.13; Si -2.03 4.29 -8.81; Co -4.28 4.33 -7.96; Co 2.75 3.11 9.15; Si 2.34 4.28 -8.82; Si -2.05 -4.48 -8.88; Si -2.62 -3.69 9.10; Co 4.49 -4.44 -8.01; Si 2.34 -4.48 -8.88; Si 0.47 3.03 9.80; Co 1.03 1.21 -10.21; Si -5.60 5.65 -6.63; Si 0.15 -0.94 -10.35; Ti -5.09 5.22 7.46; Si 0.97 -6.67 -8.00; Si -3.95 -1.38 9.79; Co -0.47 -3.59 10.02; Co 1.04 -3.17 -10.24; Si 0.16 3.45 -10.21; Co -3.34 1.21 -10.19; Co 3.93 0.87 10.02; Si 1.84 5.21 9.33; Si -2.80 5.19 9.20; Co -1.63 -5.79 9.18; Co -1.17 -6.61 -8.88; Si -3.94 3.00 10.06; Si -1.19 1.29 -11.09; Co 2.60 -5.91 9.20; Co 3.93 -3.59 9.95; Si 4.54 -0.94 -10.31; Co -0.43 5.21 10.11; Co -2.08 -0.95 -11.19; Co 2.29 -0.98 -11.17; Si -4.22 3.45 -10.16; Co 3.22 -6.61 -8.88; Si 0.15 -5.30 -10.25; Si 3.16 1.27 -11.05; Si -1.22 -3.11 -11.13; Co 1.03 5.61 -10.15; Si 0.43 -5.84 10.06; Si 5.35 -6.67 -8.02; Co -2.07 3.45 -11.02; Co 2.29 3.38 -11.03; Si 3.17 -3.12 -11.14; Co 5.42 -3.17 -10.26; Co -3.35 5.61 -10.12; Si 4.84 -5.84 9.80; Si -1.20 5.64 -10.99; Si 4.54 -5.31 -10.28; Co -4.85 5.21 10.22; Co 2.33 -5.35 -11.10; Co -2.10 -5.38 -11.14; Si -5.62 5.66 -10.97"}, "notes_on_the_results": {"doubts": ["r²SCAN gives CoSi moments here that are probably that functional's error, and which have moved its values at such interfaces by up to about 30%. So the other methods are the better guide.", "Some forms at the interface were set aside, since their host stayed below the clean cell's energy without the guest. So that cell isn't its own lowest form.", "A form at the interface that relaxed about 1.2 eV lower isn't counted, since in it the host took a lower form of its own, whose gain isn't in that figure.", "In r²SCAN, at the interface, the cell without the guest is magnetic, which may be an artefact."]}, "run_times": ["relaxations with the learned potential PET-MAD, which propose the guest's sites, 3 runs (128 to 204 atoms): 52 to 574 s each on 16 vCPUs (AMD EPYC).", "r²SCAN relaxation, 2 runs (128 atoms): 131 to 147 s each on 8 vCPUs (AMD EPYC, Intel Xeon).", "r²SCAN single point, with a search for lower electronic states, in the DFT code, 3 runs (128 to 204 atoms): 32 to 570 s each on one H200.", "r²SCAN single point, with a search for lower electronic states, in the DFT code (128 atoms): 1,159 s on 16 vCPUs (AMD EPYC).", "PBEsol stresses of the perfect crystal, for its lattice, in the DFT code (8 atoms): 11 s on 16 vCPUs (AMD EPYC).", "PBEsol single point, with a search for lower electronic states, in the DFT code, 2 runs (128 atoms): 201 to 222 s each on 16 vCPUs (AMD EPYC, Intel Xeon).", "RPBE stresses of the perfect crystal, for its lattice, in the DFT code (8 atoms): 11 s on 16 vCPUs (AMD EPYC).", "RPBE single point, with a search for lower electronic states, in the DFT code, 2 runs (128 atoms): 203 to 271 s each on 16 vCPUs (AMD EPYC).", "r²SCAN relaxation, 13 runs (204 atoms): 227 to 1,456 s each on 16 vCPUs (AMD EPYC, Intel Xeon).", "r²SCAN single point, with a search for lower electronic states, in the DFT code, in which at least one calculation stopped for want of memory (204 atoms): 12,739 s on 16 vCPUs (Intel Xeon).", "r²SCAN single point, with a search for lower electronic states, in the DFT code, 9 runs (204 atoms): 100 to 201 s each on one H100.", "PBEsol single point, with a search for lower electronic states, in the DFT code, 3 runs (204 atoms): 27 to 65 s each on one H100.", "PBEsol single point, with a search for lower electronic states, in the DFT code, 2 runs (204 atoms): 26 to 52 s each on one H200.", "RPBE single point, with a search for lower electronic states, in the DFT code, 3 runs (204 atoms): 55 to 67 s each on one H100.", "RPBE single point, with a search for lower electronic states, in the DFT code, 2 runs (204 atoms): 42 to 53 s each on one H200.", "r²SCAN relaxation (204 atoms): 47 s on one H200.", "r²SCAN relaxation, 3 runs (204 atoms): 50 to 64 s each on one H100."]}